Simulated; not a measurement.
{"formula": "C13H14N4O4", "space_group": "P-1", "property": "refractive index and optical absorption", "method": {"name": "r²SCAN+rVV10 by independent particles, moved to HSE06's gap, without excitons, local fields, phonons or spin–orbit coupling", "program": "dft", "known_error": "In our tests on three crystals of molecules or rare-gas atoms the refractive index was 6 to 9% too high, partly because their relaxed cells are denser than the measured ones."}, "notes": ["Local fields, which are strong in a molecule or a molecular ion, would lower the index most along its bonds, and can halve the birefringence, though they hardly changed a carbonate's.", "The onsets rest on HSE06's gap, which is too narrow in such crystals, and leave out excitons, which lower a real edge and so take back much of that error, or reverse it. In our two tests, that gap lay 0.3 and 0.4 eV above the measured edge of absorption.", "Coordinates of k are in the reciprocal axes of the conventional cell."], "caution": "The crystal's structure or ground state is in some doubt; see the notes after the results.", "values": {"refractive_index_at_long_wavelengths": 1.78, "electronic_permittivity": 3.16, "refractive_index_at_589_nm": 1.83, "refractive_index_at_589_nm_by_polarisation": {"at 28° from b": 1.53, "at 24° from a": 1.95, "at 41° from c": 1.99}, "birefringence_at_long_wavelengths": 0.411, "birefringence_at_589_nm": 0.464, "abbe_number": null, "onset_of_direct_absorption_at_1_per_μm_eV": 3.02, "onset_above_band_gap_eV": 0.5, "onset_of_direct_absorption_at_10_per_μm_eV": 4.08, "direct_absorption_at_589_nm_per_μm": 0, "efficiency_of_an_ideal_solar_cell_0.5_μm_thick_by_direct_absorption_percent": 3.8}, "structure": {"cell": {"a": 6.843, "b": 7.24, "c": 12.915, "alpha": 90.9, "beta": 93.1, "gamma": 98.4}, "sites": [["C", "2i", 0.0003, 0.3605, 0.1684], ["C", "2i", 0.0902, 0.9479, 0.2405], ["C", "2i", 0.0872, 0.7345, 0.9203], ["C", "2i", 0.1243, 0.135, 0.4034], ["C", "2i", 0.2181, 0.0524, 0.3262], ["C", "2i", 0.1977, 0.4414, 0.1663], ["C", "2i", 0.2058, 0.3402, 0.9978], ["C", "2i", 0.2375, 0.2388, 0.4819], ["C", "2i", 0.2967, 0.8273, 0.9261], ["C", "2i", 0.3073, 0.5402, 0.2587], ["C", "2i", 0.4243, 0.072, 0.3299], ["C", "2i", 0.4429, 0.2583, 0.4879], ["C", "2i", 0.465, 0.8273, 0.5888], ["H", "2i", 0.0351, 0.8803, 0.5997], ["H", "2i", 0.083, 0.6256, 0.7638], ["H", "2i", 0.0866, 0.8416, 0.0958], ["H", "2i", 0.2072, 0.5686, 0.3177], ["H", "2i", 0.2375, 0.2706, 0.8469], ["H", "2i", 0.3022, 0.9784, 0.919], ["H", "2i", 0.3708, 0.803, 1.0005], ["H", "2i", 0.3053, 0.8123, 0.5849], ["H", "2i", 0.3777, 0.7763, 0.864], ["H", "2i", 0.3928, 0.6711, 0.2362], ["H", "2i", 0.413, 0.4545, 0.2917], ["H", "2i", 0.4429, 0.415, 0.9122], ["H", "2i", 0.4977, 0.0083, 0.2695], ["H", "2i", 0.5273, 0.3388, 0.5507], ["O", "2i", 0.0456, 0.685, 0.4499], ["O", "2i", 0.0878, 0.0994, 0.7494], ["O", "2i", 0.1837, 0.9163, 0.1585], ["O", "2i", 0.2365, 0.4348, 0.6245], ["N", "2i", 0.0159, 0.2542, 0.9949], ["N", "2i", 0.1361, 0.3357, 0.5581], ["N", "2i", 0.2996, 0.4323, 0.0817], ["N", "2i", 0.3069, 0.334, 0.9125]], "relaxed_in": "r²SCAN+rVV10", "starting_structure": "a measured one from the Crystallography Open Database"}, "ground_state": {"method": "r²SCAN+rVV10", "program": "dft", "energy_above_hull_meV_per_atom": 256, "magnetic_order": "none"}, "notes_on_the_results": {"notes": ["Every transition is moved up by 0.86 eV, which makes the least direct gap 2.56 eV, as in HSE06. The band gap in HSE06 is 2.52 eV, and without phonons nothing is absorbed between the two.", "The transition across r²SCAN+rVV10's least direct gap, at a point near k = (−0.17, 0.46, 0.33), is forbidden or nearly so: its Kane energy 2|p|²/m is under 0.01 eV. The first transition at that point whose mean Kane energy is 1 eV or more lies 1.86 eV higher.", "Direct absorption that is under 1 per μm, but can still matter in a thick piece, begins at the least direct gap of 2.56 eV.", "Some polarisation reaches 1 per μm at 2.57 eV, and each has done so by 3.86 eV. But they don't all reach it at once until 4.06 eV.", "Up to 10 eV, the mean ε₂, smoothed by 0.1 eV, has 5 peaks, of which the lowest in energy and the most prominent are 2.5 at 4.4 eV, 4.6 at 5.8 eV, 2.6 at 6.6 eV and 1.1 at 8.1 eV.", "The mean index rises by 0.0608 from 656 to 486 nm, for an Abbe number of 13.7, which doesn't count, since the crystal absorbs at or near those wavelengths.", "Sunlight (AM1.5G) offers 6.0 mA/cm² above the band gap of 2.52 eV, of which a film 500 nm thick on a mirror, with no reflection at its front, absorbs 1.9. With only the radiative loss of a perfect absorber with that gap, a film's efficiency would be 3.8%.", "The remaining notes are on the crystal's structure and ground state.", "Its volume ends 8% smaller than in the measured structure from which it began. The calculation leaves out thermal and zero-point expansion.", "In our tests on crystals of molecules, so narrow a gap in r²SCAN+rVV10 was typically 25 to 40% narrower than HSE06's, which may itself be too narrow."]}, "run_times": {"this_property": ["HSE06 single point with band energies (70 atoms, 18 k-points, bands at 7 k-points): 38 s on 32 vCPUs (Intel Xeon).", "r²SCAN+rVV10 single point with independent-particle optics (70 atoms, 32 k-points, 16-point k-mesh for the optics, 270 bands, k·p interpolation between the k-points): 76 s on 16 vCPUs (Intel Xeon).", "r²SCAN+rVV10 single point with independent-particle optics (70 atoms, 32 k-points, 1 k-point for the optics, 89 empty bands): 54 s on 16 vCPUs (Intel Xeon).", "Together these used 55 vCPU-minutes."]}}